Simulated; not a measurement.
{"formula": "AlPu3S6", "space_group": "Cmc2_1", "property": "altermagnetism and spin splitting", "method": {"name": "r²SCAN", "program": "dft", "known_error": "Its classing of a given order agreed with a second analysis for all 137 antiferromagnets in our tests, so it is as sure as the calculated order and structure."}, "notes": ["These values belong to the calculated collinear order, which may well not be the real one, and another order would have others.", "The values leave out spin–orbit coupling.", "The remaining notes are on the crystal's structure and ground state.", "A partly filled 5f shell has several states in r²SCAN, and a calculation can end in one that is up to 0.1 eV per atom above the lowest, with another gap and another ranking of the magnetic orders.", "The moments on plutonium are the spins alone, without the orbital moment, which opposes the spin and is usually as large or larger. The real moments on plutonium, and their order, may be quite different, or they may vanish. With five 5f electrons plutonium's real moment is about 1 μB at most, and with six it is zero, so a larger spin here doesn't mean a larger real moment.", "r²SCAN puts the filled 5f levels of plutonium too high and the empty ones too low, so the real gap may be much wider than r²SCAN's.", "r²SCAN can choose the wrong magnetic order, or give one to a crystal that really has none."], "caution": "The crystal's structure or ground state is in some doubt; see the notes after the results.", "structure": {"cell": {"a": 10.853, "b": 13.625, "c": 6.558}, "sites": [["Al", "4a", 0, 0.1961, 0], ["Pu", "4a", 0, 0.3937, 0.3878], ["Pu", "8b", 0.1858, 0.1013, 0.4512], ["S", "4a", 0, 0.042, 0.1311], ["S", "4a", 0, 0.214, 0.6589], ["S", "8b", 0.1601, 0.4779, 0.6698], ["S", "8b", 0.1619, 0.2631, 0.1637]], "relaxed_in": "r²SCAN", "starting_structure": "a calculated one from the Alexandria database"}, "values": {"is_altermagnet": false, "largest_spin_moment_within_a_sphere_μB": 4.73}, "ground_state": {"method": "r²SCAN", "program": "dft", "energy_above_hull_meV_per_atom": 0, "magnetic_order": "antiferromagnetic", "kind_of_order_is_decided_in_this_method": false}, "notes_on_the_results": {"notes": ["In the calculated order, spins are parallel out to 4.45 Å, and opposed in all of the Pu1–Pu2 pairs at 4.48 Å and in none at 5.03 Å. An element's sites are numbered as they come in the structure. The real crystal's pattern can be another.", "It isn't an altermagnet, since a translation takes one spin's atoms to the other's, which makes the two spins' bands the same at every k-point. Of the orders that were searched, the best altermagnet lies 11 meV per Pu higher. That compares the best order of each sort on the structure and k-points of the search's rougher runs, and so leaves out what each gains by relaxing.", "The remaining notes are on the crystal's structure and ground state.", "The ground state's band edges weren't searched for again with spin–orbit coupling, so its gap with that may be too wide."]}}